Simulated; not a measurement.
{"formula": "Ta2S8I", "space_group": "I422", "property": "optical response and colour of a metal", "method": {"name": "r²SCAN+rVV10", "program": "dft", "known_error": "In our tests on 21 metals, its reflectance near 633 nm missed the measured one by 4 percentage points in the median, but by 19 to 28 in copper, TiN and AuAl₂, and in an earlier test by 38 in VN."}, "notes": ["The spectrum is that of independent particles, without local fields or spin–orbit coupling. The free electrons' damping isn't calculated, but taken as 0.1 eV. The transitions between bands are smeared by 0.1 eV, and their lifetimes, which would smooth peaks and dips, are left out.", "A reflectance is a flat surface's at normal incidence, and the colour is that of its mirror reflection in daylight. They and ε are means over polarisations. The film is free-standing and has that mean ε, and the sunlight is AM1.5G. The sphere is far smaller than the wavelength, and a value for a range is a mean over photon energy.", "Local fields would change ε most for light polarised perpendicular to its chains."], "caution": "Some of these results are doubtful; see the notes after them.", "values": {"unscreened_plasma_energy_of_free_electrons_eV": null, "polarisation_of_plasmon_and_onset": "none, as they are those of the mean ε", "lowest_plasmon_eV": null, "interband_onset_eV": null, "reflectance_percent": {"450 nm": 37, "550 nm": 31, "633 nm": 26, "650 nm": 26}, "permittivity_at_633_nm": {"ε1": 10, "ε2": 2.0}, "interband_ε2": {"0.5 eV": 2.2, "0.75 eV": 2.0, "1 eV": 2.0, "1.25 eV": 1.8, "1.5 eV": 1.2, "2 eV": 2.1, "3 eV": 8.4, "5 eV": 7.4}, "colour_CIELAB": {"L*": 62, "a*": -4, "b*": -7, "C*": 8}, "sunlight_absorbed_by_an_opaque_piece_percent": 68, "daylight_through_a_10_nm_film_percent": 53, "width_of_hyperbolic_range_eV": 0.83, "absorption_of_a_small_sphere_in_water_um2_per_um3": {"400 to 700 nm": 7.2, "700 to 1350 nm": 7.4}, "mean_interband_ε2_from_800_to_2500_nm": 1.8}, "structure": {"cell": {"a": 9.141, "c": 12.369}, "sites": [["Ta", "4c", 0, 0.5, 0], ["Ta", "4d", 0, 0.5, 0.25], ["S", "16k", 0.0385, 0.2884, 0.37], ["S", "16k", 0.1262, 0.3225, 0.8799], ["I", "4e", 0, 0, 0.1556]], "relaxed_in": "r²SCAN+rVV10", "starting_structure": "a guess, made by putting other elements into another crystal's structure, and relaxing or resizing it with learned potentials"}, "ground_state": {"method": "r²SCAN+rVV10", "program": "dft", "energy_above_hull_meV_per_atom": 21, "magnetic_order": "none"}, "notes_on_the_results": {"notes": ["In this method it is a semimetal, whose few free carriers depend on how the Fermi level is smeared. Their plasma energy comes out about 1.4 eV (0.2 across c and 2.4 along c), which is too rough to count as a value, and the plasmon gets none either.", "Up to 8 eV, the mean ε₂ of the transitions between bands has local peaks of 11 at 2.7 eV and 7.9 at 5.6 eV. It is already over 1 at 0.3 eV, the lowest energy that is looked at, so no onset is given.", "At 633 nm, by axis, ε is 13 + 2.4i across c and 4.0 + 1.2i along c. Depending on the polarisation, it reflects 33% across c and 12% along c, a contrast of 21 points.", "Between 0.5 and 5 eV, a small sphere of it in water absorbs with its most prominent peak at 1.09 eV, where its cross-section for each volume is 15 μm² per μm³ and ε is −3.1 + 2.6i for the polarisation that absorbs most. By 5 eV that cross-section has risen further, to 31. The sphere's plasmon needs ε₁ near −3.5 and a small ε₂.", "From 0.3 eV, the lowest energy that is looked at, to 1.13 eV the crystal is hyperbolic: ε₁ is negative for one polarisation and positive for another, and in both larger in size than ε₂. The loss matters least at 0.54 eV, where ε is 10 + 1.7i across c and −33 + 6.0i along c. Its upper end is set by the negative ε₁, and just beyond it ε is −2.5 + 2.5i along c.", "The remaining notes are on the crystal's structure and ground state.", "The ground state's bands, in r²SCAN+rVV10, touch or overlap only slightly, and that functional can close a real gap."]}, "run_times": {"this_property": ["r²SCAN+rVV10 single point with independent-particle optics (22 atoms, 5×5×5 k-mesh, 255 bands, k·p interpolation between the k-points): 44 s on 16 vCPUs (AMD EPYC)."]}}